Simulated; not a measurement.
{"formula": "BaCu2SiSe4", "space_group": "P3_221", "property": "band gap under pressure", "method": {"name": "r²SCAN, from cells of slightly less and more volume with the shape and atoms relaxed, at 0 K", "program": "dft", "known_error": "In our tests of r²SCAN on nine mostly stiff crystals without moments, the gap's dE/d ln V was on average 1.0 eV from the measured one and its dE/dP 7 meV per GPa, though a soft crystal's error per GPa can be many times that."}, "notes": ["The remaining notes are on the crystal's structure and ground state.", "r²SCAN puts Cu's and Ag's filled d levels too high, so such a compound's gap is typically 0.6 to 1.1 eV too narrow, and can close."], "caution": "The crystal's structure or ground state is in some doubt; see the notes after the results.", "structure": {"cell": {"a": 6.46, "c": 16.105}, "sites": [["Ba", "3a", 0.4497, 0, "2/3"], ["Cu", "6c", 0.0756, 0.4235, 0.5782], ["Si", "3b", 0.2844, 0, "1/6"], ["Se", "6c", 0.0331, 0.5186, 0.9449], ["Se", "6c", 0.0936, 0.7684, 0.5048]], "relaxed_in": "r²SCAN", "starting_structure": "a calculated one from the Materials Cloud three-dimensional crystals database, as copied in the data set Massive Atomic Diversity"}, "values": {"gap_slope_with_pressure_meV_per_GPa": 79.8, "gap_slope_with_log_volume_eV": -4.27, "least_direct_gap_slope_with_log_volume_eV": -4.23, "hydrostatic_bulk_modulus_GPa": 53.5}, "ground_state": {"method": "r²SCAN", "program": "dft", "energy_above_hull_meV_per_atom": 11, "band_gap_eV": 1.56, "magnetic_order": "none"}, "notes_on_the_results": {"notes": ["With 2% less and more volume (steps of 0.02 in ln V), and the shape and atoms relaxed, the pressure changes by +1.12 and −1.02 GPa, which is a bulk modulus of 53.5 GPa. Each 1% of volume changes a by 0.35% and c by 0.31%.", "The r²SCAN gap changes by +87 meV when squeezed and by −83 meV when stretched, so dE/d ln V is −4.27 eV and dE/dP is 79.8 meV per GPa.", "The least direct gap changes by +87 meV when squeezed and by −83 meV when stretched, so its dE/d ln V is −4.23 eV and its dE/dP is 79.0 meV per GPa.", "The remaining notes are on the crystal's structure and ground state.", "Another structure of this formula, one from our own calculations in space group Ama2, lies 5 meV per atom below the crystal."]}, "run_times": {"this_property": ["r²SCAN relaxation in a fixed cell, 5 runs (24 atoms, 72 k-points): from 28 s (1 step) to 84 s (5 steps) on 16 vCPUs (AMD EPYC), summing to 4.6 min.", "r²SCAN single point with band energies, 3 runs (24 atoms, 36 k-points, bands at 21 k-points): 27 to 37 s each on 16 vCPUs (AMD EPYC), summing to 96 s.", "Together these used 99 vCPU-minutes."]}}